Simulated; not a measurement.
{"formula": "GaTaO4", "space_group": "P2/c", "property": "surface energy and band edges", "of": {"face": "(0 1 1)", "termination": "O, with Ga at 0.20 Å beneath it as cut"}, "method": {"name": "r²SCAN on a slab, with HSE06 for the band edges that are marked so", "program": "dft", "known_error": "In our tests on ten faces, ionisation energies were on average 0.4 eV off in HSE06 and 0.8 in r²SCAN, and up to 1.1 and 1.7 too low (MgO), and seven faces' affinities 0.3 and 0.4 eV off on average, and up to 0.9 and 1.2; the surface energy is untested."}, "notes": ["The cut breaks 11.7 Ga–O (1.95 to 1.97 Å) and 5.8 Ta–O (2.12 Å) bonds per nm², for the two new faces together.", "The slab is bare and stoichiometric. A learned potential (PET-OMat) chose its cut and starting positions, from which r²SCAN relaxed it, with its middle held. A reconstruction may have been missed.", "The values leave out spin–orbit coupling.", "The remaining notes are on the crystal's structure and ground state.", "In a wide-gap oxide of Ti, V, Nb, Ta, Mo or W, the gap in r²SCAN is typically 0 to 15% below the measured edge of absorption, by our tests."], "structure": {"cell": {"a": 4.595, "b": 5.574, "c": 4.966, "beta": 90.53}, "sites": [["Ga", "2e", 0, 0.1617, 0.25], ["Ta", "2f", 0.5, 0.6797, 0.25], ["O", "4g", 0.229, 0.1139, 0.9207], ["O", "4g", 0.2718, 0.386, 0.4194]], "relaxed_in": "r²SCAN", "starting_structure": "a calculated one from the Materials Cloud three-dimensional crystals database, as copied in the data set Massive Atomic Diversity", "slab": {"atoms": 60, "thickness_A": 18.5, "surface_cell": {"a": 4.59, "b": 7.47, "gamma": 90.4}}}, "values": {"surface_energy_J_per_m2": 1.18, "ionisation_energy_eV": 7.28, "electron_affinity_eV": 3.19, "ionisation_energy_hse06_eV": 8.03, "electron_affinity_hse06_eV": 2.86, "gap_at_face_eV": 4.09, "tensile_surface_stress_averaged_over_directions_N_per_m": 0.3, "outer_atoms_move_out_from_slab_middle_A": {"O": -0.04}}, "ground_state": {"method": "r²SCAN", "program": "dft", "energy_above_hull_meV_per_atom": 0, "magnetic_order": "none"}, "run_times": {"this_property": ["The learned potential PET-OMat, first guess at the structure, which DFT may not use (12 atoms): 6 s on 4 vCPUs (AMD EPYC).", "The learned potential PET-OMat, screening and relaxations of candidate slabs, 3 runs (at most 128 atoms): from 86 s (1 face) to 5.8 min (13 faces) on 16 vCPUs, summing to 8.8 min.", "r²SCAN relaxation in a fixed cell, 6 runs (cell with vacuum): from 48 s (24 atoms, 16 k-points, 5 steps) to 4.0 min (60 atoms, 12 k-points, 8 steps) on 16 vCPUs, summing to 11 min.", "r²SCAN single point, 7 runs: from 4 s (12 atoms, 5×5×5 k-mesh) to 19 s (48 atoms, 4 k-points, cell with vacuum) on 4 vCPUs (AMD EPYC), summing to 66 s.", "r²SCAN single point, 5 runs (cell with vacuum): from 11 s (36 atoms, 25 k-points) to 58 s (72 atoms, 9 k-points) on 16 vCPUs (AMD EPYC), summing to 2.1 min.", "r²SCAN single point with band energies, 3 runs (cell with vacuum): from 38 s (36 atoms, 25 k-points, bands at 38 k-points) to 2.4 min (60 atoms, 15 k-points, bands at 29 k-points) on 16 vCPUs, summing to 5.1 min.", "r²SCAN single point with band energies, 2 runs (12 atoms, bands at 1 k-point): 3 s (48 k-points) and 3 s (54 k-points) on 4 vCPUs (AMD EPYC).", "HSE06 single point with band energies (12 atoms, 48 k-points, bands at 8 k-points): 74 s on 16 vCPUs (Intel Xeon).", "HSE06 single point, 3 runs (cell with vacuum): from 91 s (24 atoms, 9 k-points) to 7.7 min (48 atoms, 4 k-points) on 16 vCPUs, summing to 14 min.", "Together these used 11 vCPU-hours.", "These runs were for 3 cuts of its faces together."]}}